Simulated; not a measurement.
{"formula": "Mg3BiN", "space_group": "Pm-3m", "property": "point defect", "of": {"defect": "Bi on N's site"}, "method": {"name": "DD-RSH-CAM supercell at one k-point, with the atoms held where r²SCAN left them after a search in PBEsol, and corrected for its size", "program": "VASP 6.6.1, with our DFT code for the band gap and the permittivities, our DFT code for the step to the valence-band top, and pydefect 0.10.1 for the correction", "known_error": "This sort of defect wasn't checked systematically, but donors' levels deeper than 0.1 eV were 0.4 eV from measured ones on average, and anion vacancies' 0.2 eV. Any check of this hybrid's levels against measurement, here or in the notes, used r²SCAN's step from the supercell's highest filled level to the valence-band top. None was repeated with the hybrid's own step, which is used here. That step is calculated in our DFT code, and is taken to be the same in VASP."}, "notes": ["An electron that might trap itself beside it wasn't sought. Only the nearest neighbours are listed, so longer bonds may be left out.", "The remaining notes are on the crystal's structure and ground state.", "Without spin–orbit coupling, the gap in r²SCAN of a compound of Pb, Bi or Po can be far wider than the real one, as it is in PbTe and Bi₂Te₃.", "With spin–orbit coupling a gap in r²SCAN is usually too narrow, so it needn't be nearer the real one than the gap without."], "caution": "Some of these results are doubtful; see the notes after them.", "structure": {"cell": {"a": 4.396}, "sites": [["Mg", "3c", 0, 0.5, 0.5], ["Bi", "1a", 0, 0, 0], ["N", "1b", 0.5, 0.5, 0.5]], "relaxed_in": "r²SCAN", "starting_structure": "a calculated one from the Open Quantum Materials Database"}, "values": {"host_band_gap_eV": 1.12, "stable_charges": [1, 0], "transition_levels": [{"charges": "+1/0", "above_valence_band_eV": 0.11, "below_conduction_band_eV": 1.01}]}, "ground_state": {"method": "r²SCAN", "program": "our DFT code", "energy_above_hull_meV_per_atom": 0, "magnetic_order": "none"}, "notes_on_the_results": {"notes": ["Charges from +4 to −2 were calculated, in a supercell of 50 atoms whose images lie 9.8 Å apart. There, at one mean-value k-point, away from Γ, VASP relaxed 19 defect structures with PBEsol, and then, with r²SCAN, the best at each charge that the defect held. A relaxation stops, often at its first step in the second functional, once it is predicted to gain under 4 meV more in the first or 8 meV in the second, and that gain is counted. One that runs out of steps may have up to 50 meV left. The size correction (after Kumagai and Oba) uses a static permittivity of 27.", "VASP then ran DD-RSH-CAM on three of the defect's structures and on the perfect cell, with the atoms held. Those are the states that were stable in r²SCAN or might become so, and the hybrid hasn't tested any other charge. The valence-band top is the perfect cell's highest level, moved by DD-RSH-CAM's own step from its k-point to the true top, and the gap of 1.1 eV is DD-RSH-CAM's by our DFT code. These values leave out spin–orbit coupling, which narrows the ground state's gap by 0.41 eV. The step from the perfect cell's highest filled level to the valence-band top is 0.46 eV, by two DD-RSH-CAM runs in our DFT code on r²SCAN's structures: the perfect supercell at its one k-point, and the crystal's own cell on a k-mesh. Having only one k-point shifts that level, usually downwards through the exact exchange, and counting the step from it cancels that error. DD-RSH-CAM's share of exact exchange falls from 100% at short range to 8% at long range, which is the inverse of the crystal's electronic permittivity, and is half way between at 0.4 Å.", "As the Fermi level rises through the gap, the defect's charge goes from +1 to 0. (+1/0) lies 0.11 eV above the valence-band top and 1.01 eV below the conduction-band bottom. No negative state was found to be stable in the gap.", "Counting from the valence-band top, the study from r²SCAN's energies, in HSE06's gap of 1.3 eV, has (+1/0) at 0.23 eV. That puts (+1/0) 1.03 eV below HSE06's conduction-band bottom.", "At a charge of 0, it has 6 Mg at 2.58 Å, where N had 6 Mg at 2.20 Å. At a charge of +1, with one unpaired electron and 70% of the atoms' spin on three Bi, it has 6 Mg at 2.58 to 2.61 Å, where N had 6 Mg at 2.20 Å.", "The level (+1/0) lies so near the valence-band top that the charge +1 may not be stable."]}, "run_times": {"this_property": ["Our DFT code, r²SCAN DFPT permittivity and Born charges with their ground state (5 atoms, 256 k-points, 864-point k-mesh for the density and further k-points of its own for the field's response): 76 s on 4 vCPUs (AMD EPYC).", "Our DFT code, RPA@r²SCAN dielectric matrix at one q-point with its ground state (5 atoms, 4 k-points, 762 empty bands, 150 eV screening cutoff): 12 s on 4 vCPUs (Intel Xeon).", "Our DFT code, DD-RSH-CAM single point (5 atoms, 256 k-points): 9 s on 16 vCPUs (AMD EPYC).", "Our DFT code, DD-RSH-CAM's screened stand-in single point with band energies (5 atoms, 256 k-points, bands at 3 k-points): 27 s on 16 vCPUs (Intel Xeon).", "Our DFT code, r²SCAN single point (5 atoms, 108 k-points): 5 s on 4 vCPUs (AMD EPYC).", "Our DFT code, HSE06 single point with band energies (5 atoms, 256 k-points, bands at 3 k-points): 24 s on 16 vCPUs (Intel Xeon).", "Our DFT code, r²SCAN single point with band energies (5 atoms, 256 k-points, bands at 4 k-points): 8 s on 4 vCPUs (Intel Xeon).", "Our DFT code, r²SCAN DFPT Γ-point phonons, permittivity and Born charges with their ground state (5 atoms, 256 k-points, 2,048-point k-mesh for the density and further k-points of its own for the field's response): 2.0 min on 4 vCPUs (Intel Xeon).", "pydefect, finite-size charge corrections, 22 runs: 1 to 3 s each on 4 vCPUs, summing to 43 s.", "Our DFT code, DD-RSH-CAM single point of the perfect supercell for the step to the valence-band top (50 atoms, 1 k-point): 82 s on 16 vCPUs (Intel Xeon).", "Our DFT code, DD-RSH-CAM single point with band edges for the step to the valence-band top (5 atoms, 216 k-points): 30 s on 16 vCPUs (Intel Xeon).", "Its runs, timed or not, include those on the perfect crystal, and the semilocal search for the defect's structures."]}}